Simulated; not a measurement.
{"series": "Joins of Cu(111) and Rh(111)", "what_changes": "the share of the two first planes' atoms that have changed places", "about": "These values are gathered from the members' own records, and the series may have further members that aren't given here. A pair of members is compared in the methods that have both. The methods disagree on it if two put it in opposite orders, each by more than any stated margin, and it's otherwise too close to tell if one is within that margin. Signs are counted likewise. A percentage is null where the mean size is within the margin. Agreement between methods doesn't show that they're right.", "quantities": [{"quantity": "the specific resistance at 300 K, in fΩ m²", "methods_and_checks": ["Landauer transmission at zero bias between perfect leads, by plane-wave DFT, with every method on one structure. The value is 1/G − (1/G₁ + 1/G₂)/2, where G₁ and G₂ are the ballistic conductances of the two leads alone. This method missed its lab check. On sharp joins of 27 pairs of elemental metals, the main method differed from the resistances measured in cold, mostly sputtered multilayers by a factor of 1.8 on average, with 16 too high, and several off by over threefold. A magnet counted by a quarter of the sum of its two spins' resistances. Without the 4 pairs that mix most in those samples the mean factor was 1.6. Where two pairs' measurements differ by over 75%, it ordered them rightly 83% of the time. Through a layer of h-BN it was many orders of magnitude under the one measurement, whose transferred sheet may not have been in clean contact. We found no usable measurement for a conducting liner, a residue or a compound's join."], "members": [{"member": "none", "note": "13:12 cells of Cu:Rh, with their closest rows 16° apart and strains of up to 1.1%. Other forms, in r²SCAN: 0.449 (0.02 J/m² higher).", "r²SCAN": 0.422, "PBEsol": 0.427, "LAK": 0.418}, {"member": "about 25%", "note": "13:12 cells of Cu:Rh, with their closest rows 16° apart and strains of up to 1.1%. Other samples, in r²SCAN: 0.607 (0.01 J/m² higher) and 0.647 (0.01 J/m² higher).", "r²SCAN": 0.648, "PBEsol": 0.648, "LAK": 0.645}, {"member": "about 50%", "note": "13:12 cells of Cu:Rh, with their closest rows 16° apart and strains of up to 1.1%. Other samples, in r²SCAN: 0.817 (0.03 J/m² higher) and 0.77 (0.04 J/m² higher).", "r²SCAN": 0.702, "PBEsol": 0.7, "LAK": 0.704}], "agreement": {"margin": 0.02, "all methods": {"on_each_member's_sign": {"agree": 3, "disagree": 0}, "on_each_pair's_order": {"agree": 3, "disagree": 0}}, "PBEsol against r²SCAN": {"on_each_member's_sign": {"agree": 3, "disagree": 0}, "on_each_pair's_order": {"agree": 3, "disagree": 0}, "mean_difference": 0.001, "mean_absolute_difference_as_percent_of_the_mean_size": 0.4, "mean_absolute_difference_in_changes_between_members_as_percent_of_their_mean_size": 2.5}, "LAK against r²SCAN": {"on_each_member's_sign": {"agree": 3, "disagree": 0}, "on_each_pair's_order": {"agree": 3, "disagree": 0}, "mean_difference": -0.00167, "mean_absolute_difference_as_percent_of_the_mean_size": 0.5, "mean_absolute_difference_in_changes_between_members_as_percent_of_their_mean_size": 2.1}}}, {"quantity": "the work of adhesion (the least, where several interfaces were parted), in J/m²", "methods_and_checks": ["Plane-wave DFT, at 0 K, with the other methods as single points. Works of adhesion missed our lab check, on 12 similar pairs, nearly all with Cu. Clean cells at 0 K differed from the measurements, most of which were made hot, by 99% of their size on average (10 too high)."], "members": [{"member": "none", "note": "13:12 cells of Cu:Rh, with their closest rows 16° apart and strains of up to 1.1%.", "r²SCAN": 3.27, "PBEsol": 3.48, "RPBE": 2.46}, {"member": "about 25%", "note": "13:12 cells of Cu:Rh, with their closest rows 16° apart and strains of up to 1.1%.", "r²SCAN": 3.15, "PBEsol": 3.3, "RPBE": 2.33}, {"member": "about 50%", "note": "13:12 cells of Cu:Rh, with their closest rows 16° apart and strains of up to 1.1%.", "r²SCAN": 3.04, "PBEsol": 3.17, "RPBE": 2.24}], "agreement": {"margin": 0.05, "all methods": {"on_each_member's_sign": {"agree": 3, "disagree": 0}, "on_each_pair's_order": {"agree": 3, "disagree": 0}}, "PBEsol against r²SCAN": {"on_each_member's_sign": {"agree": 3, "disagree": 0}, "on_each_pair's_order": {"agree": 3, "disagree": 0}, "mean_difference": 0.163, "mean_absolute_difference_as_percent_of_the_mean_size": 5.2, "mean_absolute_difference_in_changes_between_members_as_percent_of_their_mean_size": 34.8}, "RPBE against r²SCAN": {"on_each_member's_sign": {"agree": 3, "disagree": 0}, "on_each_pair's_order": {"agree": 3, "disagree": 0}, "mean_difference": -0.81, "mean_absolute_difference_as_percent_of_the_mean_size": 25.7, "mean_absolute_difference_in_changes_between_members_as_percent_of_their_mean_size": 8.7}}}]}